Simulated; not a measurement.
{"material": "amorphous SiO₂/largely crystalline HfO₂ with an oxide layer of 50% Sn and 50% Ti, at 10.9×10¹⁴ cations/cm²", "family": "thinner and thicker dipole layers between amorphous silica and largely crystalline hafnia", "design": {"dopant": "Ti", "codopant": "Sn", "share": 50, "cations": 12}, "added_cations_1e14_per_cm2": {"Sn": 5.44, "Ti": 5.44}, "method": "Learned potentials made this structure. NEP89 quenched the two films, and PET-MAD relaxed them, and then, with every mass set to 25 u, melted the middle of the stack at 5000 K, held it at 3200 K for 4.5 ps, cooled it to 1400 K in 9 ps and then to 100 K, and relaxed it. r²SCAN at 500 eV (PAW, Γ point, dipole correction) then relaxed it for up to 12 steps, towards 0.12 eV/Å. Atoms tagged 0 stayed where the potentials put them, and those tagged 2 moved as one body. The undoped stacks' and crystalline oxides' values were calculated beforehand in the DFT code, with the same PAW files. A threshold shift is the vacuum step of a blank, which is the same stack with a layer of HfO₂, less this stack's. The blank's layer has as many cations as this one. What HSE06 adds to the blank is taken from a blank with eight. No cell was tested for whether bonds still join the silica to the hafnia.", "check_against_measurements": "At this dose the method failed its check. With La, Al and Y, mean shifts from the blank were 0.37 V off, where predicting no shift gives 0.29, though the three came out in the measured order. From the stack with no layer, which wasn't the check's zero, they were 0.20 V off. The measured values were interpolated or scaled from other doses, and the other elements and quantities are unchecked at this one. No measured shift was compared for Sn. Measured with Ti alone, in other stacks: about +0.25 V for 1 nm of its oxide (Maeng et al., Applied Physics Letters 96, 082905, 2010).", "limits": "There is no silicon channel, gate metal or fixed charge, and the layer was put at the interface by hand. The potentials have no explicit long-range electrostatics. PET-MAD's energies favour large dipoles more than r²SCAN's do, so it probably exaggerates differences between layers. The slab's free faces can set its gap. The melt's height is fixed by an assumed volume for each oxide, which the added thickness mostly repeats.", "note": "This is one small glass. Its step scatters from glass to glass by 0.6 to 1.2 V, depending on the layer, so only the mean of many is a prediction. A state's shares are as the DFT code divides it among the atoms, and another division would give other shares.", "zero_of_the_shifts": "The blank only adds HfO₂ to HfO₂, which should shift nothing, yet its vacuum step lies 0.41 ± 0.05 V from that of the stack with no layer, for an unknown cause. So the zero of these shifts is unsure by about that much, and those from the blank were mostly more negative than the measured ones. This layer's mean shift is negative from the blank and positive from the stack with no layer, so the calculation doesn't show which way it moves a threshold.", "threshold_shift_of_all_cells_V": {"mean": -0.137, "standard_error": 0.065, "cells": 120, "mean_from_the_stack_with_no_layer": 0.294}, "r2SCAN": {"vacuum_step_hafnia_less_silica_eV": -1.37, "slab_gap_eV": 2.973, "highest_filled_state_shares": {"O": 0.95, "Si": 0.0, "Hf": 0.05, "Sn": 0.0, "Ti": 0.0}, "lowest_empty_state_shares": {"O": 0.5, "Si": 0.01, "Hf": 0.05, "Sn": 0.28, "Ti": 0.16}, "threshold_shift_V": -0.52, "largest_force_left_eV_per_angstrom": 0.116, "dopants": {"Sn": {"effective_coordination_number": 5.06, "oxygen_bond_angstrom": 2.035, "share_of_its_oxygens_on_Si": 0.24, "share_of_its_oxygens_on_Hf": 0.69}, "Ti": {"effective_coordination_number": 4.29, "oxygen_bond_angstrom": 1.847, "share_of_its_oxygens_on_Si": 0.32, "share_of_its_oxygens_on_Hf": 0.52}}, "Si_O_Si_bridges": 39, "oxygens_on_one_Si": 18, "O_O_bonds": 0}, "structure_from_the_learned_potentials": {"cell_angstrom": [10.5, 10.5, 30.0], "elements": "O Si O O O O O O Si Si O O O Si O O O Si O O Si O O O Si Si O Si Si Si Si O O O O O O Si Si O Si O Si O O O O O Si Si O O O Si O O O Si O O Si O Si O O Si Si O O O O O Hf O O O Hf O O O O O O O O O Hf O Hf O O O O O O O Hf O O O O O Hf O Hf O O O Hf O Hf Hf Hf O O O Hf O Hf Hf O O O Hf Hf O Hf O Hf O O Hf O O O Hf O Hf Hf Hf O Hf O O Sn O O O O O O Sn O Sn Ti O O Ti O O Ti Sn O Ti O Sn O O Sn O O O O Ti O O O O O Ti", "tags": "110000110001111101010001101100011000100010010101110001001001010101101000212111222211222212122122111221111212222212121111211221222122111112122111111111111111111111111111111111111111", "positions_angstrom": [[8.658, 3.368, 15.256], [0.81, 1.087, 9.115], [7.84, 9.416, 5.519], [8.157, 5.403, 7.309], [1.144, 0.239, 5.766], [3.814, 4.537, 5.507], [6.278, 8.643, 10.053], [6.722, 0.857, 9.583], [5.002, 1.686, 6.042], [2.759, 5.348, 6.469], [5.724, 2.92, 5.296], [3.642, 9.86, 11.94], [4.314, 10.463, 9.545], [7.132, 3.205, 15.908], [5.395, 5.974, 9.827], [5.412, 7.3, 12.104], [7.448, 3.324, 8.817], [8.301, 5.048, 11.193], [1.737, 1.59, 7.888], [7.59, 3.357, 17.499], [8.158, 5.497, 5.681], [0.932, 2.723, 5.568], [3.029, 6.828, 5.888], [9.165, 4.844, 9.808], [10.399, 8.5, 11.676], [9.995, 9.21, 8.572], [9.914, 8.634, 10.111], [1.428, 2.61, 11.535], [6.322, 9.556, 6.085], [4.019, 7.942, 6.503], [8.679, 4.283, 8.359], [3.241, 6.463, 13.577], [7.169, 3.94, 11.5], [1.177, 5.092, 6.368], [6.14, 9.698, 7.703], [0.122, 8.522, 5.523], [2.416, 2.83, 17.665], [4.744, 5.787, 8.365], [5.435, 4.437, 5.75], [9.903, 0.354, 8.621], [6.177, 7.151, 10.713], [5.652, 0.36, 5.425], [0.051, 3.935, 6.146], [7.64, 6.523, 10.995], [9.838, 3.474, 7.541], [5.106, 2.972, 9.952], [8.956, 8.503, 7.559], [1.746, 10.499, 9.927], [3.166, 0.239, 10.657], [6.195, 2.296, 8.96], [4.578, 7.365, 7.94], [5.369, 8.294, 5.672], [9.338, 4.465, 5.192], [10.433, 0.607, 13.364], [8.583, 6.984, 5.281], [2.973, 9.179, 6.413], [0.606, 2.317, 10.153], [1.333, 9.26, 6.37], [5.412, 1.902, 7.587], [2.866, 1.721, 11.451], [9.041, 8.372, 5.937], [0.504, 2.039, 12.766], [1.845, 1.586, 6.268], [9.249, 8.084, 12.789], [5.596, 4.886, 7.312], [2.12, 4.192, 16.819], [5.866, 10.002, 9.259], [3.397, 1.702, 5.859], [1.023, 7.299, 11.808], [3.217, 5.222, 8.052], [0.969, 8.95, 7.926], [6.674, 5.241, 5.052], [6.392, 7.732, 24.522], [6.542, 1.719, 15.495], [10.348, 5.993, 24.896], [1.898, 7.455, 19.727], [10.332, 0.899, 20.779], [9.088, 2.487, 21.312], [2.29, 9.49, 24.943], [5.095, 9.481, 24.892], [2.609, 4.234, 23.119], [10.389, 4.245, 22.932], [6.353, 9.717, 20.9], [3.668, 1.402, 15.11], [2.291, 5.984, 24.937], [7.864, 0.735, 23.131], [6.39, 0.733, 24.519], [7.536, 9.486, 24.948], [2.563, 2.661, 19.713], [10.395, 0.736, 22.935], [9.539, 4.57, 18.895], [10.34, 2.497, 24.886], [2.614, 0.734, 23.128], [9.275, 9.41, 21.373], [5.145, 7.726, 22.934], [7.867, 7.739, 23.138], [5.992, 3.44, 19.04], [9.237, 1.118, 16.794], [7.123, 7.467, 20.358], [5.138, 4.231, 22.926], [2.284, 2.489, 24.938], [3.22, 9.766, 17.082], [4.498, 0.974, 16.824], [4.086, 4.176, 19.418], [5.203, 7.823, 20.822], [10.397, 7.75, 22.943], [3.835, 9.422, 21.115], [7.861, 4.24, 23.126], [3.729, 5.984, 23.409], [7.532, 2.486, 24.937], [8.979, 5.989, 23.422], [1.141, 4.238, 24.515], [9.325, 9.862, 17.569], [5.144, 0.728, 22.931], [0.826, 9.488, 17.594], [5.094, 5.977, 24.888], [8.196, 6.104, 19.196], [3.619, 0.74, 19.113], [0.176, 7.881, 20.775], [4.546, 8.061, 13.67], [5.09, 2.484, 24.884], [5.813, 9.912, 16.349], [1.138, 9.839, 20.333], [1.147, 7.739, 24.526], [1.141, 0.738, 24.52], [3.954, 6.301, 21.088], [3.73, 9.485, 23.414], [7.536, 5.982, 24.946], [8.974, 2.49, 23.412], [1.692, 4.606, 20.162], [10.346, 9.497, 24.906], [3.725, 2.485, 23.408], [5.136, 7.095, 15.365], [3.011, 4.256, 15.479], [6.332, 1.789, 19.942], [9.693, 2.988, 17.491], [0.681, 0.388, 14.778], [6.387, 4.234, 24.514], [2.625, 9.313, 19.035], [8.983, 9.49, 23.426], [2.615, 7.737, 23.13], [10.313, 3.987, 20.743], [3.836, 2.269, 21.277], [9.653, 6.028, 21.105], [4.968, 0.702, 20.823], [6.224, 4.387, 15.345], [3.178, 9.355, 14.346], [5.85, 9.737, 13.735], [8.484, 9.074, 15.655], [5.132, 2.681, 17.406], [1.772, 4.177, 11.73], [4.224, 0.571, 13.447], [0.602, 8.019, 15.132], [4.534, 5.112, 14.686], [5.508, 3.291, 11.738], [4.61, 4.355, 12.858], [7.071, 6.538, 17.608], [9.602, 4.709, 14.297], [4.557, 8.076, 18.794], [6.984, 4.837, 19.99], [2.946, 5.698, 19.509], [7.359, 0.06, 14.81], [2.478, 5.542, 17.706], [1.753, 5.811, 12.64], [7.394, 9.208, 18.213], [5.932, 8.078, 17.212], [0.801, 5.337, 14.027], [8.818, 0.604, 13.572], [1.745, 9.552, 15.733], [9.226, 4.906, 12.524], [0.209, 2.262, 19.094], [0.511, 4.06, 16.416], [8.991, 0.219, 19.346], [7.872, 9.24, 20.022], [5.563, 1.711, 12.584], [1.223, 2.357, 21.232], [0.366, 9.961, 12.26], [8.856, 6.172, 14.998], [9.436, 7.959, 19.208], [9.448, 7.828, 14.578]]}, "structure_after_r2SCAN": {"cell_angstrom": [10.5, 10.5, 30.0], "elements": "O Si O O O O O O Si Si O O O Si O O O Si O O Si O O O Si Si O Si Si Si Si O O O O O O Si Si O Si O Si O O O O O Si Si O O O Si O O O Si O O Si O Si O O Si Si O O O O O Hf O O O Hf O O O O O O O O O Hf O Hf O O O O O O O Hf O O O O O Hf O Hf O O O Hf O Hf Hf Hf O O O Hf O Hf Hf O O O Hf Hf O Hf O Hf O O Hf O O O Hf O Hf Hf Hf O Hf O O Sn O O O O O O Sn O Sn Ti O O Ti O O Ti Sn O Ti O Sn O O Sn O O O O Ti O O O O O Ti", "tags": "110000110001111101010001101100011000100010010101110001001001010101101000212111222211222212122122111221111212222212121111211221222122111112122111111111111111111111111111111111111111", "positions_angstrom": [[8.416, 3.52, 15.084], [0.793, 1.093, 9.098], [7.84, 9.416, 5.519], [8.157, 5.403, 7.309], [1.144, 0.239, 5.766], [3.814, 4.537, 5.507], [6.231, 8.669, 10.052], [6.682, 0.882, 9.595], [5.002, 1.686, 6.042], [2.759, 5.348, 6.469], [5.724, 2.92, 5.296], [3.703, 9.792, 11.802], [4.27, 10.509, 9.46], [6.814, 3.44, 15.616], [5.383, 5.992, 9.831], [5.472, 7.321, 12.119], [7.448, 3.324, 8.817], [8.36, 5.087, 11.169], [1.737, 1.59, 7.888], [7.253, 3.454, 17.223], [8.158, 5.497, 5.681], [0.932, 2.723, 5.568], [3.029, 6.828, 5.888], [9.203, 4.851, 9.782], [10.236, 8.574, 11.647], [9.995, 9.21, 8.572], [9.81, 8.659, 10.08], [1.324, 2.607, 11.554], [6.322, 9.556, 6.085], [4.019, 7.942, 6.503], [8.679, 4.283, 8.359], [3.117, 6.573, 13.262], [7.265, 3.96, 11.533], [1.177, 5.092, 6.368], [6.14, 9.698, 7.703], [0.122, 8.522, 5.523], [2.216, 2.773, 17.237], [4.744, 5.787, 8.365], [5.435, 4.437, 5.75], [9.903, 0.354, 8.621], [6.186, 7.166, 10.697], [5.652, 0.36, 5.425], [0.051, 3.935, 6.146], [7.655, 6.533, 10.92], [9.838, 3.474, 7.541], [5.103, 3.077, 9.885], [8.956, 8.503, 7.559], [1.702, 10.481, 9.904], [3.131, 0.201, 10.593], [6.185, 2.316, 8.946], [4.578, 7.365, 7.94], [5.369, 8.294, 5.672], [9.338, 4.465, 5.192], [10.132, 0.707, 13.277], [8.583, 6.984, 5.281], [2.973, 9.179, 6.413], [0.608, 2.33, 10.12], [1.333, 9.26, 6.37], [5.412, 1.902, 7.587], [2.734, 1.61, 11.553], [9.041, 8.372, 5.937], [0.284, 2.11, 12.706], [1.845, 1.586, 6.268], [9.021, 8.137, 12.657], [5.596, 4.886, 7.312], [1.887, 4.162, 16.408], [5.838, 10.026, 9.246], [3.397, 1.702, 5.859], [0.88, 7.412, 11.759], [3.217, 5.222, 8.052], [0.969, 8.95, 7.926], [6.674, 5.241, 5.052], [5.98, 7.801, 24.142], [6.232, 2.1, 14.916], [9.936, 6.063, 24.516], [1.506, 7.496, 19.35], [9.97, 0.958, 20.408], [8.706, 2.556, 20.897], [1.878, 9.559, 24.563], [4.683, 9.55, 24.512], [2.197, 4.303, 22.739], [9.977, 4.314, 22.552], [5.948, 9.784, 20.555], [3.215, 1.493, 14.879], [1.879, 6.053, 24.557], [7.453, 0.804, 22.751], [5.979, 0.802, 24.139], [7.125, 9.555, 24.569], [2.172, 2.75, 19.365], [9.984, 0.806, 22.556], [9.203, 4.615, 18.479], [9.929, 2.566, 24.506], [2.203, 0.804, 22.748], [8.885, 9.476, 21.0], [4.734, 7.796, 22.554], [7.455, 7.808, 22.758], [5.64, 3.54, 18.721], [8.56, 1.09, 16.409], [6.784, 7.561, 20.0], [4.726, 4.3, 22.546], [1.873, 2.558, 24.558], [2.933, 9.727, 16.796], [3.929, 1.214, 16.689], [3.707, 4.229, 19.067], [4.846, 7.879, 20.459], [9.985, 7.82, 22.563], [3.457, 9.488, 20.752], [7.449, 4.31, 22.746], [3.317, 6.053, 23.029], [7.12, 2.555, 24.557], [8.567, 6.058, 23.042], [0.729, 4.307, 24.136], [9.008, 9.843, 17.256], [4.732, 0.797, 22.551], [0.536, 9.69, 17.384], [4.682, 6.046, 24.508], [7.832, 6.207, 18.78], [3.218, 0.833, 18.772], [-0.207, 7.962, 20.408], [4.319, 8.308, 13.35], [4.678, 2.554, 24.505], [5.453, 10.319, 16.275], [0.769, 9.87, 20.068], [0.735, 7.808, 24.146], [0.73, 0.807, 24.14], [3.571, 6.363, 20.7], [3.318, 9.554, 23.034], [7.125, 6.052, 24.567], [8.563, 2.559, 23.032], [1.3, 4.674, 19.788], [9.935, 9.566, 24.527], [3.313, 2.554, 23.028], [4.77, 7.374, 15.149], [2.862, 4.312, 15.141], [5.924, 1.871, 19.612], [9.311, 3.014, 17.126], [0.286, 0.535, 14.75], [5.975, 4.303, 24.134], [2.245, 9.358, 18.726], [8.571, 9.559, 23.046], [2.204, 7.806, 22.751], [9.91, 4.084, 20.377], [3.413, 2.321, 20.908], [9.257, 6.105, 20.707], [4.574, 0.769, 20.475], [6.029, 4.764, 15.199], [2.801, 9.474, 14.037], [5.607, 9.907, 13.738], [8.017, 9.082, 15.452], [4.877, 2.84, 17.019], [1.694, 4.159, 11.776], [4.04, 0.748, 13.308], [0.165, 8.197, 15.078], [4.342, 5.344, 14.426], [5.552, 3.362, 11.659], [4.584, 4.41, 12.706], [6.659, 6.746, 17.297], [9.601, 4.79, 14.272], [4.191, 8.151, 18.482], [6.64, 4.951, 19.625], [2.563, 5.763, 19.142], [7.129, 0.357, 14.821], [2.105, 5.494, 17.343], [1.537, 5.876, 12.547], [7.032, 9.316, 17.911], [5.525, 8.327, 16.874], [0.744, 5.638, 14.081], [8.526, 0.684, 13.417], [1.458, 9.662, 15.47], [9.375, 5.032, 12.443], [-0.072, 2.244, 18.628], [0.267, 3.964, 15.998], [8.672, 0.276, 18.971], [7.476, 9.337, 19.681], [5.414, 1.709, 12.317], [0.806, 2.457, 20.846], [0.16, 10.042, 12.233], [8.69, 6.173, 14.914], [9.102, 8.043, 18.79], [9.064, 7.883, 14.44]]}, "run_times": ["melt and quench of 2 cells with the learned potential PET-MAD, 64 runs (180 atoms): 2,502 to 6,397 s each on 4 vCPUs (AMD EPYC, Intel Xeon).", "r²SCAN relaxation, 127 runs (180 atoms): 124 to 801 s each on 16 vCPUs (AMD EPYC, Intel Xeon).", "HSE06 single point, 4 runs (180 atoms): 538 to 1,555 s each on 16 vCPUs (AMD EPYC, Intel Xeon)."]}